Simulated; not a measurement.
{"formula": "TaV5C3", "space_group": "C2/m", "property": "optical response and colour of a metal", "method": {"name": "r²SCAN", "program": "dft", "known_error": "In our tests on 21 metals, its reflectance near 633 nm missed the measured one by 4 percentage points in the median, but by 19 to 28 in copper, TiN and AuAl₂, and in an earlier test by 38 in VN."}, "notes": ["The spectrum is that of independent particles, without local fields or spin–orbit coupling. The free electrons' damping isn't calculated, but taken as 0.1 eV. The transitions between bands are smeared by 0.1 eV, and their lifetimes, which would smooth peaks and dips, are left out.", "A reflectance is a flat surface's at normal incidence, and the colour is that of its mirror reflection in daylight. They and ε are means over polarisations. The film is free-standing and has that mean ε, and the sunlight is AM1.5G. The sphere is far smaller than the wavelength, and a value for a range is a mean over photon energy.", "The lowest plasmon is taken as the first energy at which ε₁ rises through zero with an ε₂ under 2, or under 5 if that zero is sharp. The strongest peak of energy loss can lie far higher. Over 8 eV ε₁ often grazes zero, so the plasmon can be many eV wide, and another zero could have counted. Its energy hasn't been tested against measurement."], "values": {"unscreened_plasma_energy_of_free_electrons_eV": 3.59, "least_unscreened_plasma_energy_over_polarisations_eV": 3.32, "polarisation_of_plasmon_and_onset": "in the direction in which the crystal conducts best", "lowest_plasmon_eV": 21.51, "interband_onset_eV": null, "reflectance_percent": {"450 nm": 51, "550 nm": 53, "633 nm": 52, "650 nm": 52}, "permittivity_at_633_nm": {"ε1": 2.9, "ε2": 21}, "interband_ε2": {"0.5 eV": 61, "0.75 eV": 40, "1 eV": 35, "1.25 eV": 32, "1.5 eV": 26, "2 eV": 21, "3 eV": 15, "5 eV": 9.6}, "colour_CIELAB": {"L*": 78, "a*": -2, "b*": 1, "C*": 2}, "sunlight_absorbed_by_an_opaque_piece_percent": 43, "daylight_through_a_10_nm_film_percent": 21, "width_of_hyperbolic_range_eV": 0.0, "absorption_of_a_small_sphere_in_water_um2_per_um3": {"400 to 700 nm": 13, "700 to 1350 nm": 5.1}, "mean_interband_ε2_from_800_to_2500_nm": 36}, "structure": {"cell": {"a": 9.185, "b": 6.664, "c": 7.538, "beta": 115.42}, "sites": [["Ta", "4i", 0.1041, 0, 0.3056], ["V", "4g", 0, 0.2998, 0], ["V", "4i", 0.2365, 0, 0.0287], ["V", "4i", 0.43, 0, 0.6353], ["V", "8j", 0.1646, 0.2018, 0.6756], ["C", "2a", 0, 0, 0], ["C", "2c", 0, 0, 0.5], ["C", "4i", 0.3336, 0, 0.8347], ["C", "4i", 0.3441, 0, 0.3328]], "relaxed_in": "r²SCAN", "starting_structure": "a calculated one from the Alexandria database"}, "ground_state": {"method": "r²SCAN", "program": "dft", "energy_above_hull_meV_per_atom": 109, "magnetic_order": "none"}, "notes_on_the_results": {"notes": ["The free electrons' plasma energy is 3.59 eV (3.9 along b, 3.5 at 44° from c and 3.3 at 19° from a). The plasmon is given for light polarised in the direction in which the crystal conducts best. That polarisation's ε₁ first rises through zero at 1.02 eV, but with an ε₂ of 35 that is too damped to count as a plasmon. The lowest zero that is sharp, or has little loss, is the plasmon at 21.51 eV.", "Up to 8 eV, the mean ε₂ of the transitions between bands has a local peak of 11 at 6.1 eV. For light polarised in the direction in which the crystal conducts best, the ε₂ of the transitions between bands is already over 1 at 0.3 eV, the lowest energy that is looked at, so no onset is given. A clear window, in which it stays under 1 just above the plasmon, is looked for only where the plasmon lies under 5 eV.", "At 633 nm, depending on the polarisation, the reflectance runs from 48 to 56%, a contrast of 8 points.", "The absorption of a small sphere of it in water has no strong, clear peak between 0.5 and 5 eV, but rises to 45 μm² per μm³ by 5 eV. The sphere's plasmon needs ε₁ near −3.5 and a small ε₂.", "From 2.24 eV to 4.93 eV, ε₁ is negative for one polarisation and positive for another, and that is the widest of several such stretches. But to count as hyperbolic it has to be larger in size than ε₂ in both, and no such range is 0.05 eV wide. Within that stretch it comes nearest at 4.65 eV, where ε is −1.4 + 9.3i at 30° from c and 1.4 + 9.0i at 56° from a."]}, "run_times": {"this_property": ["r²SCAN single point with independent-particle optics (18 atoms, 300 k-points, 128 empty bands, k·p interpolation between the k-points): 33 min on 16 vCPUs (AMD EPYC)."]}}